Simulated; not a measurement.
{"formula": "ZnInCrSe4", "space_group": "Imma", "property": "altermagnetism and spin splitting", "method": {"name": "r²SCAN", "program": "dft", "known_error": "Its classing of a given order agreed with a second analysis for all 137 antiferromagnets in our tests, so it is as sure as the calculated order and structure."}, "notes": ["The remaining notes are on the crystal's structure and ground state.", "r²SCAN can choose the wrong magnetic order, or give one to a crystal that really has none."], "caution": "The crystal's structure or ground state is in some doubt; see the notes after the results.", "structure": {"cell": {"a": 7.636, "b": 7.681, "c": 10.932}, "sites": [["Zn", "4e", 0, 0.25, 0.6231], ["In", "4a", 0, 0, 0], ["Cr", "4c", 0.25, 0.25, 0.25], ["Se", "8h", 0, 0.0223, 0.2505], ["Se", "8i", 0.2474, 0.25, 0.0161]], "relaxed_in": "r²SCAN", "starting_structure": "a calculated one from the Alexandria database"}, "values": {"is_altermagnet": false, "largest_spin_moment_within_a_sphere_μB": 2.94, "best_other_order_less_best_altermagnet_meV_per_magnetic_atom": -31}, "ground_state": {"method": "r²SCAN", "program": "dft", "energy_above_hull_meV_per_atom": 43, "magnetic_order": "antiferromagnetic"}, "notes_on_the_results": {"notes": ["In the calculated order, spins are parallel out to 3.82 Å, and opposed in all of the Cr–Cr pairs at 6.68 Å and in none at 7.64 Å. The real crystal's pattern can be another.", "It isn't an altermagnet, since a translation takes one spin's atoms to the other's, which makes the two spins' bands the same at every k-point. Of the orders that were searched, the best altermagnet lies 31 meV per Cr higher. That compares the best order of each sort on the structure and k-points of the search's rougher runs, and so leaves out what each gains by relaxing.", "The remaining notes are on the crystal's structure and ground state.", "Without a U, the gap in r²SCAN of a compound with moments on an open d shell can be several times too narrow."]}}